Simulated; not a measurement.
{"formula": "NaTlCrO4", "space_group": "P2_1/m", "property": "spin–orbit splittings at the band edges", "method": {"name": "r²SCAN with spin–orbit coupling", "program": "dft", "known_error": "In our tests on 11 semiconductors with no atom heavier than tellurium, r²SCAN's split-off energies were typically 5% under the measured ones (in Carrier and Wei, arXiv:cond-mat/0403409), while its gaps are usually too narrow, and its spin splittings have had only one test against measurement (Sakano et al., arXiv:1205.3005)."}, "notes": ["The bands, and so the gap, were made self-consistent with spin–orbit coupling, with no atom moved.", "The crystal has an inversion, which with time reversal keeps every level twofold, so no band's spins are split.", "Coordinates of k are in the reciprocal axes of the conventional cell.", "The remaining notes are on the crystal's structure and ground state.", "In a chromate or an alkali metal's vanadate, the gap in r²SCAN can be too wide, as four were by 15 to 23% in our tests."], "values": {"r²SCAN_gap_without_the_coupling_eV": 2.91, "r²SCAN_gap_with_the_coupling_eV": 2.88, "valence_top_at": "near k = (0.5, 0.08, −0.5)", "conduction_bottom_at": "zone-boundary point k = (0, 0, 0.5)", "valence_spin_splitting_meV": 0, "valence_spin_splitting_coefficient_α_eV_Å": 0, "conduction_spin_splitting_meV": 0, "conduction_spin_splitting_coefficient_α_eV_Å": 0}, "structure": {"cell": {"a": 5.9, "b": 5.778, "c": 7.219, "beta": 106.18}, "sites": [["Na", "2e", 0.2104, 0.25, 0.0603], ["Tl", "2e", 0.2829, 0.25, 0.5822], ["Cr", "2e", 0.7445, 0.25, 0.1557], ["O", "2e", 0.5802, 0.25, 0.3063], ["O", "2e", 0.5739, 0.25, 0.9345], ["O", "4f", 0.0829, 0.5204, 0.8066]], "relaxed_in": "r²SCAN", "starting_structure": "a calculated one from the Alexandria database"}, "ground_state": {"method": "r²SCAN", "program": "dft", "energy_above_hull_meV_per_atom": 28, "magnetic_order": "none"}, "notes_on_the_results": {"notes": ["Without the coupling, neither edge is a threefold level that lies clear of the other bands, so no split-off energy is given."]}, "run_times": {"this_property": ["r²SCAN+SOC single point with band energies (14 atoms, 40 k-points, with a search for the band edges over many further k-points): 19 s on 16 vCPUs (Intel Xeon)."]}}